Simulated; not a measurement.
{"material": "amorphous Ta₉₃Ge₇ oxide", "family": "optical oxide films and glasses", "design": {"base": "Ta", "second": "Ge", "second_percent": 7, "third": null, "third_percent": 0, "fourth": null, "fourth_percent": 0}, "nominal_atomic_percent": {"Ge": 2.02, "O": 71.14, "Ta": 26.84}, "method": "One cell of this glass, which learned potentials quenched from the melt and DFT then relaxed. One cell's values scatter about the glass's. Springs kept the hot anions from pairing. So fast a quench leaves more disorder than a real glass has, and the composition may really crystallise or unmix. VASP then calculated the cells in r²SCAN+rVV10 at one k-point, without spin. A cell counts as relaxed if no force is over 0.15 eV/Å. A learned potential proposes how the ions follow a strain or a field, and directions in which it slides are pinned. That can leave one cell's modulus a fifth too high. The moduli are Voigt's averages, an upper bound. Neighbours are counted within 1.32 times the cation's usual distance to its three nearest anions, and their means are over the cations. The mean bond length averages each kind of bond's median. The formation energy is from the elements' crystals and molecules, whose runs had their own cutoff and k-meshes, with no correction. The electrons' responses are plain r²SCAN's. The spectrum is of independent electrons on a finer mesh, with the empty bands raised by HSE06's shift. Tauc's line is fitted where α is 30,000 to 200,000 per cm, and no gap is given where it ends well below the cells' lowest transitions. The index is at 633 nm, from ε∞ in a finite field, with that spectrum's dispersion.", "check_against_measurements": {"summary": "Against measurements on dense films and bulk glasses of oxides and oxynitrides, this method's mean error, and its root-mean-square error in a change, were: density 1% low and 5% (45 cases); Young's modulus 18% low and 21% (29 cases); index 1% high and 3% (34 cases); dielectric constant κ 3% low and 37% (76 cases); Tauc gap 13% low and 23% (31 cases, and 1 with no value). Over amorphous materials of all sorts, they were 1% high and 2% for 50 bond lengths, and 1% high and 13% for 53 coordination numbers. No formation energy or thermal conductivity was compared.", "properties": {"density": {"bar": "met", "least_change_taken_as_resolved": "12%"}, "Young's modulus": {"bar": "missed, with an error in a change of 21% (23% among films), against a bar of 11% and 64% for predicting no change", "least_change_taken_as_resolved": "26%"}, "refractive index": {"bar": "missed, with an error in a change of 4.1% among films, against a bar of 3.5% and 19% for predicting no change", "least_change_taken_as_resolved": "7%"}, "dielectric constant κ": {"bar": "missed, with an error in a change of 37% (45% among films), against a bar of 15% and 90% for predicting no change", "least_change_taken_as_resolved": "57%"}, "Tauc gap": {"bar": "missed, with an error in a change of 23%, against a bar of 9% and 39% for predicting no change", "least_change_taken_as_resolved": "26%"}, "mean bond length": {"bar": "missed, with an error in a change of 2.7% among films, against a bar of 2% and 22% for predicting no change", "least_change_taken_as_resolved": "4%"}, "mean coordination number": {"bar": "missed, with an error in a change of 13% (15% among films), against a bar of 10% and 69% for predicting no change", "least_change_taken_as_resolved": "17%"}}}, "atoms_in_the_cell": {"Ge": 2, "O": 69, "Ta": 26}, "density_g_per_cm3": 7.662, "youngs_modulus_gpa": 107.658, "mean_coordination": 5.536, "mean_bond_length_angstrom": 1.946, "formation_energy_ev_per_atom": -2.961, "static_dielectric_constant": 18.023, "refractive_index": 2.135, "tauc_gap_ev": 4.641, "bulk_modulus_gpa": 76.986, "shear_modulus_gpa": 42.488, "electronic_dielectric_constant": 4.372, "hse06_gap_between_levels_at_gamma_ev": 4.703, "failures": [], "structure_from_the_learned_potential": {"cubic_cell_side_angstrom": 10.94, "positions_angstrom": {"Ge": [[8.957, 8.241, 5.176], [10.183, 8.572, 2.423]], "O": [[7.539, 2.199, 3.065], [5.21, 0.654, 1.477], [8.222, 2.48, 10.7], [10.73, 2.906, 6.623], [1.526, 1.249, 2.588], [7.346, 10.304, 2.49], [2.598, 4.823, 6.15], [8.883, 5.155, 0.496], [9.662, 1.636, 4.594], [1.489, 0.09, 7.535], [1.611, 4.658, 10.284], [10.527, 3.31, 0.808], [3.315, 7.902, 3.492], [4.058, 5.836, 2.329], [2.856, 2.325, 8.387], [9.991, 10.242, 2.75], [2.394, 2.055, 5.726], [10.12, 0.926, 8.951], [7.545, 10.931, 10.496], [6.655, 5.974, 10.224], [3.355, 10.621, 4.049], [5.101, 8.789, 1.544], [6.926, 0.795, 5.088], [3.051, 10.444, 1.191], [0.956, 8.443, 2.377], [1.923, 8.733, 5.864], [10.782, 9.042, 8.845], [3.526, 2.827, 2.298], [0.787, 0.224, 4.943], [5.43, 6.387, 4.639], [9.482, 1.507, 1.928], [6.775, 6.772, 2.138], [4.31, 7.582, 9.583], [3.821, 7.18, 6.596], [9.126, 4.456, 2.932], [8.322, 8.29, 8.568], [1.749, 2.096, 10.845], [2.365, 9.762, 9.677], [8.066, 2.747, 7.924], [3.936, 4.476, 8.478], [5.113, 2.952, 6.154], [6.643, 3.899, 1.263], [4.924, 1.415, 3.895], [8.609, 9.893, 4.862], [4.192, 10.811, 6.451], [0.248, 10.859, 0.164], [7.423, 0.06, 8.069], [10.154, 3.982, 8.88], [10.166, 8.122, 6.379], [7.103, 8.486, 10.809], [5.193, 9.965, 10.079], [2.694, 7.555, 0.662], [1.345, 6.383, 4.333], [5.971, 5.957, 7.644], [7.57, 7.388, 5.722], [0.655, 5.714, 1.993], [7.775, 3.746, 5.607], [5.888, 8.831, 7.466], [8.909, 5.802, 7.669], [9.666, 7.418, 3.731], [0.667, 3.582, 3.871], [0.904, 6.641, 7.538], [5.574, 3.975, 3.513], [4.473, 2.737, 0.027], [4.148, 5.066, 10.907], [10.051, 5.126, 5.489], [5.59, 8.958, 4.456], [10.409, 6.592, 9.859], [9.322, 7.884, 1.104]], "Ta": [[9.963, 7.35, 8.138], [8.467, 3.249, 1.52], [3.516, 0.885, 2.482], [4.998, 5.917, 9.382], [6.868, 9.441, 8.958], [3.42, 3.293, 6.818], [10.675, 4.794, 10.401], [8.358, 1.392, 9.172], [6.354, 10.233, 0.931], [5.77, 7.243, 6.343], [4.806, 4.058, 1.63], [0.4, 1.499, 1.129], [8.626, 0.412, 3.582], [0.682, 10.565, 9.199], [6.432, 2.816, 4.635], [10.637, 5.21, 3.733], [2.259, 10.523, 5.881], [0.484, 2.139, 5.086], [2.057, 6.75, 6.116], [9.172, 4.071, 6.975], [3.023, 3.346, 10.0], [3.598, 9.087, 10.876], [5.26, 10.755, 4.949], [5.082, 7.401, 3.114], [7.801, 6.811, 0.622], [2.086, 6.947, 2.325]]}}, "structure_relaxed_by_dft": {"cubic_cell_side_angstrom": 10.887, "positions_angstrom": {"Ge": [[8.939, 8.171, 5.141], [10.171, 8.56, 2.39]], "O": [[7.477, 2.178, 3.052], [5.206, 0.657, 1.488], [8.131, 2.452, 10.668], [10.71, 2.919, 6.591], [1.505, 1.24, 2.646], [7.331, 10.226, 2.474], [2.513, 4.77, 6.12], [8.848, 5.109, 0.542], [9.597, 1.642, 4.605], [1.455, 0.124, 7.514], [1.629, 4.635, 10.278], [10.462, 3.265, 0.809], [3.304, 7.878, 3.434], [4.023, 5.808, 2.297], [2.81, 2.284, 8.336], [9.977, 10.209, 2.816], [2.4, 1.988, 5.673], [10.058, 0.973, 8.923], [7.547, 10.844, 10.417], [6.669, 5.892, 10.145], [3.361, 10.528, 4.057], [5.075, 8.75, 1.502], [6.904, 0.806, 5.087], [3.023, 10.392, 1.199], [0.991, 8.416, 2.317], [1.944, 8.689, 5.874], [10.727, 9.032, 8.812], [3.482, 2.804, 2.288], [0.758, 0.197, 4.921], [5.398, 6.306, 4.589], [9.422, 1.489, 1.95], [6.746, 6.75, 2.092], [4.371, 7.555, 9.535], [3.797, 7.077, 6.554], [9.061, 4.423, 2.966], [8.298, 8.327, 8.439], [1.725, 2.035, 10.793], [2.349, 9.728, 9.621], [8.002, 2.81, 7.902], [3.915, 4.429, 8.421], [5.097, 2.943, 6.142], [6.608, 3.913, 1.268], [4.906, 1.399, 3.903], [8.528, 9.825, 4.891], [4.175, 10.798, 6.462], [0.207, 10.75, 0.216], [7.293, 0.13, 8.002], [10.122, 3.997, 8.864], [10.195, 8.025, 6.3], [7.036, 8.424, 10.692], [5.154, 9.962, 10.012], [2.678, 7.489, 0.594], [1.367, 6.357, 4.275], [5.969, 5.889, 7.579], [7.559, 7.288, 5.657], [0.608, 5.702, 1.935], [7.762, 3.76, 5.568], [5.842, 8.804, 7.346], [8.856, 5.812, 7.649], [9.643, 7.366, 3.675], [0.664, 3.592, 3.841], [0.933, 6.618, 7.602], [5.522, 3.959, 3.502], [4.471, 2.693, 0.022], [4.135, 5.023, 10.84], [10.052, 5.17, 5.497], [5.576, 8.873, 4.434], [10.273, 6.586, 9.865], [9.26, 7.924, 1.078]], "Ta": [[9.956, 7.338, 8.106], [8.416, 3.229, 1.535], [3.5, 0.867, 2.494], [5.003, 5.864, 9.314], [6.808, 9.411, 8.862], [3.384, 3.266, 6.782], [10.638, 4.791, 10.404], [8.281, 1.413, 9.111], [6.339, 10.186, 0.907], [5.753, 7.175, 6.278], [4.772, 4.033, 1.626], [0.387, 1.456, 1.163], [8.562, 0.409, 3.606], [0.668, 10.562, 9.189], [6.4, 2.818, 4.633], [10.571, 5.227, 3.714], [2.242, 10.501, 5.872], [0.488, 2.134, 5.042], [2.016, 6.721, 6.1], [9.147, 4.088, 6.954], [3.01, 3.306, 9.952], [3.584, 9.043, 10.809], [5.245, 10.681, 4.968], [5.08, 7.377, 3.092], [7.79, 6.785, 0.581], [2.095, 6.885, 2.277]]}}, "run_times": ["melt and quench on the learned potential PET-MAD-S 1.6 (with VASP's single points, to correct its pressure), 6 runs (97 atoms): 5,132 to 7,922 s each on 4 vCPUs (AMD EPYC).", "r²SCAN+rVV10 relaxation in VASP, 6 runs (97 atoms): 498 to 4,452 s each on 16 vCPUs (AMD EPYC, Intel Xeon).", "r²SCAN response to a field in VASP, 4 runs (97 atoms): 1,584 to 2,979 s each on 16 vCPUs (AMD EPYC, Intel Xeon).", "r²SCAN+rVV10 force constants in VASP, 4 runs (97 atoms): 929 to 1,106 s each on 16 vCPUs (AMD EPYC).", "r²SCAN+rVV10 elastic constants in VASP, 5 runs (97 atoms): 1,385 to 2,416 s each on 16 vCPUs (AMD EPYC, Intel Xeon).", "HSE06 levels in VASP, 4 runs (97 atoms): 218 to 401 s each on 16 vCPUs (AMD EPYC, Intel Xeon).", "r²SCAN optical spectrum in VASP, 4 runs (97 atoms): 626 to 962 s each on 16 vCPUs (AMD EPYC).", "r²SCAN+rVV10 elastic constants in VASP, with no result: 1,621 s on 16 vCPUs (Intel Xeon)."]}